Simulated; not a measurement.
{"formula": "NbRuAs", "space_group": "Pnma", "property": "orbital make-up of the electronic states", "method": {"name": "r²SCAN, with Löwdin's projections of the states", "program": "our DFT code", "known_error": "In our tests on 61 crystals, our DFT code and VASP agreed within 0.05 eV on a centre and 1 point on a share nine times in ten, but another choice of orbitals often changes a share by 10 to 60% of itself, and typically moves a centre by 0.1 eV, or by 0.3 for an early metal's d and 0.7 for a metal's p."}, "notes": ["Our DFT code projects the states on free atoms' orbitals, made orthogonal by Löwdin's method, and our own script averages over energy, so counts and shares are approximate.", "A shell's centre is the mean energy of the middle 80% of its filled states, over all its element's atoms, and its marks are the means around their 10% and 90% points. Its count includes its share of the bonds, so a formally empty shell has one too.", "Energies are from the Fermi level, and states are counted down to −12 eV, or −17 for Nb 4d, As 4s and As 4p. A shell may have gaps between its marks, so its centre is a mean and needn't be a level. Weight in a distant band can pull a mark far out, and the centre too.", "Densities of states are of both spins, and are converged to about 5%, except beside narrow peaks and in dips. Those at the Fermi level are averaged over about 0.1 eV, so beside a steep edge they take in its tail.", "The rest of the states lies in shells that aren't named, such as most elements' outer s, or in no orbital, as between the atoms. Most metals' empty p shells aren't projected on, so their neighbours' counts and shares take in part of that weight."], "structure": {"cell": {"a": 6.468, "b": 3.867, "c": 7.345}, "sites": [["Nb", "4c", 0.0245, 0.25, 0.1763], ["Ru", "4c", 0.1434, 0.25, 0.5616], ["As", "4c", 0.2647, 0.25, 0.8765]], "relaxed_in": "r²SCAN", "starting_structure": "a calculated one from the Open Quantum Materials Database"}, "values": {"filled_shells": {"Nb 4d": {"electrons_per_atom": 4.3, "centre_eV": -2.87, "lower_mark_eV": -7.0, "upper_mark_eV": -0.6}, "Ru 4d": {"electrons_per_atom": 7.3, "centre_eV": -2.88, "lower_mark_eV": -5.8, "upper_mark_eV": -0.8}, "As 4s": {"electrons_per_atom": 1.4, "centre_eV": -12.92, "lower_mark_eV": -13.5, "upper_mark_eV": -10.0}, "As 4p": {"electrons_per_atom": 3.4, "centre_eV": -5.38, "lower_mark_eV": -7.0, "upper_mark_eV": -2.4}}, "states_at_the_fermi_level_per_eV_per_atom": 0.24, "mean_states_per_eV_per_atom_in_ranges_from_the_fermi_level": {"−1.5 to 0 eV": 0.73, "−0.3 to 0 eV": 0.31, "0 to 0.3 eV": 0.39, "0 to 1.5 eV": 0.71}, "shares_at_the_fermi_level_percent": {"Nb 4d": 54, "Ru 4d": 37, "As 4p": 4, "As 4s": 1, "the rest": 4}, "states_at_the_fermi_level_per_eV_per_atom_of_its_element": {"Nb 4d": 0.39, "Ru 4d": 0.27, "As 4s": 0.006, "As 4p": 0.032}}, "ground_state": {"method": "r²SCAN", "program": "our DFT code", "energy_above_hull_meV_per_atom": 45, "magnetic_order": "none"}, "notes_on_the_results": {"notes": ["Within 1.5 eV of the Fermi level the density of states, per eV and atom and averaged over about 0.1 eV, is highest (1.16) at the lower end of that range. Within 1.5 eV of the Fermi level it is lowest (0.24) at the Fermi level.", "The remaining notes are on the crystal's structure and ground state.", "The crystal lies 45 meV per atom above another structure of this formula, one built by analogy with a form of NbRuSb, in space group F-43m."]}, "run_times": {"this_property": ["Our DFT code, r²SCAN single point with density of states (12 atoms, 270 k-points, 1,530-point k-mesh for the density of states): 32 s on 16 vCPUs (AMD EPYC)."]}}